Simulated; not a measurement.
{"series": "Exchange of OiPr in GaMe2(OiPr) with a co-reactant, in the gas", "what_changes": "the co-reactant", "about": "These values are gathered from the members' own records, and the series may have further members that aren't given here. A pair of members is compared in the methods that have both. The methods disagree on it if two put it in opposite orders, each by more than any stated margin, and it's otherwise too close to tell if one is within that margin. Signs are counted likewise. A percentage is null where the mean size is within the margin. Agreement between methods doesn't show that they're right.", "quantities": [{"quantity": "the reaction's enthalpy at 298 K, in kJ/mol", "methods_and_checks": ["Single points, in Gaussian bases, on PBE0-D3(BJ) structures, with shared vibrational and spin–orbit terms. CCSD(T) is in a triple-zeta basis, with MP2's correction to quadruple zeta. A member may never have been made. The check that follows covers only the members that are marked as within it. On 30 measured exchange enthalpies (nearly all the mean, per ligand, of replacing all of a centre's halides, methyls or hydrides with HF or water), ωB97M-V is off by a mean of 5 kJ/mol (11%), and passes the marks that were set beforehand."], "members": [{"member": "HF, which leaves F on the centre and gives H–OiPr", "ωB97M-V": -37.8, "PBE0-D3(BJ)": -36.8, "r²SCAN-D4": -39.0, "ωB97M(2)": -34.2, "CCSD(T)": -28.6}, {"member": "NH3, which leaves NH2 on the centre and gives H–OiPr", "ωB97M-V": 22.3, "PBE0-D3(BJ)": 20.9, "r²SCAN-D4": 25.4, "ωB97M(2)": 24.3, "CCSD(T)": 23.8}, {"member": "H2O, which leaves OH on the centre and gives H–OiPr", "ωB97M-V": 2.2, "PBE0-D3(BJ)": 1.9, "r²SCAN-D4": 1.9, "ωB97M(2)": 3.3, "CCSD(T)": 5.3}], "agreement": {"margin": 4.0, "all methods": {"on_each_member's_sign": {"agree": 2, "disagree": 0, "too_close_to_tell": 1}, "on_each_pair's_order": {"agree": 3, "disagree": 0}}, "PBE0-D3(BJ) against ωB97M-V": {"on_each_member's_sign": {"agree": 2, "disagree": 0, "too_close_to_tell": 1}, "on_each_pair's_order": {"agree": 3, "disagree": 0}, "mean_difference": -0.233, "mean_absolute_difference_as_percent_of_the_mean_size": 4.3, "mean_absolute_difference_in_changes_between_members_as_percent_of_their_mean_size": 4.0}, "r²SCAN-D4 against ωB97M-V": {"on_each_member's_sign": {"agree": 2, "disagree": 0, "too_close_to_tell": 1}, "on_each_pair's_order": {"agree": 3, "disagree": 0}, "mean_difference": 0.533, "mean_absolute_difference_as_percent_of_the_mean_size": 7.4, "mean_absolute_difference_in_changes_between_members_as_percent_of_their_mean_size": 7.2}, "ωB97M(2) against ωB97M-V": {"on_each_member's_sign": {"agree": 2, "disagree": 0, "too_close_to_tell": 1}, "on_each_pair's_order": {"agree": 3, "disagree": 0}, "mean_difference": 2.23, "mean_absolute_difference_as_percent_of_the_mean_size": 10.8, "mean_absolute_difference_in_changes_between_members_as_percent_of_their_mean_size": 4.2}, "CCSD(T) against ωB97M-V": {"on_each_member's_sign": {"agree": 2, "disagree": 0, "too_close_to_tell": 1}, "on_each_pair's_order": {"agree": 3, "disagree": 0}, "mean_difference": 4.6, "mean_absolute_difference_as_percent_of_the_mean_size": 22.2, "mean_absolute_difference_in_changes_between_members_as_percent_of_their_mean_size": 12.8}}}, {"quantity": "the saddle point's enthalpy over the separate reactants at 298 K, in kJ/mol", "methods_and_checks": ["Single points, in Gaussian bases, on PBE0-D3(BJ) structures, with shared vibrational and spin–orbit terms. CCSD(T) is in a triple-zeta basis, with MP2's correction to quadruple zeta. A member may never have been made. The check that follows covers only the members that are marked as within it. A check on 9 measured activation energies (of β-hydride elimination from alkyls of B, Al and Ga, and of the decay of SiH4, Si2H6 and GeH4) missed its marks, as only 5 gave a saddle in PBE0. With ωB97M-V added for such saddles, 9 of the same cases give one, and ωB97M-V is off by a mean of 10 kJ/mol (6.3%), and most on Si2H6, whose saddle lies under its products. Its changes between like molecules are 83% off, and too few are clear for a verdict. Any complex of the two reactants isn't calculated here. Where a Lewis acid meets a base such as NH3 or H2O, the barrier from their complex can be higher by 100 kJ/mol or more."], "members": [{"member": "NH3, which leaves NH2 on the centre and gives H–OiPr", "note": "The saddle lies below the separate reactants, which first bind to each other. In enthalpy the saddle lies below the separate products, so parting those takes more than this barrier.", "ωB97M-V": -16.9, "PBE0-D3(BJ)": -25.7, "r²SCAN-D4": -28.1, "ωB97M(2)": -15.7, "CCSD(T)": -17.3}, {"member": "H2O, which leaves OH on the centre and gives H–OiPr", "note": "The saddle lies below the separate reactants, which first bind to each other. In enthalpy the saddle lies below the separate products, so parting those takes more than this barrier.", "ωB97M-V": -38.0, "PBE0-D3(BJ)": -43.1, "r²SCAN-D4": -50.2, "ωB97M(2)": -36.3, "CCSD(T)": -36.3}], "agreement": {"margin": 4.0, "all methods": {"on_each_member's_sign": {"agree": 2, "disagree": 0}, "on_each_pair's_order": {"agree": 1, "disagree": 0}}, "PBE0-D3(BJ) against ωB97M-V": {"on_each_member's_sign": {"agree": 2, "disagree": 0}, "on_each_pair's_order": {"agree": 1, "disagree": 0}, "mean_difference": -6.95, "mean_absolute_difference_as_percent_of_the_mean_size": 25.3, "mean_absolute_difference_in_changes_between_members_as_percent_of_their_mean_size": 17.5}, "r²SCAN-D4 against ωB97M-V": {"on_each_member's_sign": {"agree": 2, "disagree": 0}, "on_each_pair's_order": {"agree": 1, "disagree": 0}, "mean_difference": -11.7, "mean_absolute_difference_as_percent_of_the_mean_size": 42.6, "mean_absolute_difference_in_changes_between_members_as_percent_of_their_mean_size": 4.7}, "ωB97M(2) against ωB97M-V": {"on_each_member's_sign": {"agree": 2, "disagree": 0}, "on_each_pair's_order": {"agree": 1, "disagree": 0}, "mean_difference": 1.45, "mean_absolute_difference_as_percent_of_the_mean_size": 5.3, "mean_absolute_difference_in_changes_between_members_as_percent_of_their_mean_size": 2.4}, "CCSD(T) against ωB97M-V": {"on_each_member's_sign": {"agree": 2, "disagree": 0}, "on_each_pair's_order": {"agree": 1, "disagree": 0}, "mean_difference": 0.65, "mean_absolute_difference_as_percent_of_the_mean_size": 3.8, "mean_absolute_difference_in_changes_between_members_as_percent_of_their_mean_size": 10.0}}}]}